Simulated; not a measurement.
{"formula": "Mg5Ni3O8", "space_group": "R-3m", "property": "relaxed structure and formation energy", "method": {"name": "r²SCAN+U (U = 2.4 eV on Ni)", "program": "dft", "known_error": "On oxides and halides with a U in our tests, it missed measured formation enthalpies by 0.03 eV per atom and volumes by 1% on average. Its competing phases and elements may have used any of our builds. Put on one zero, their energies agreed within 0.13 meV per atom in nine of ten, but about one magnetic run in fifty ended in another state."}, "notes": ["A learned potential took the relaxation's first steps, and DFT finished it. No distortion of lower symmetry was looked for, except any that an order of spins or orbitals brings, so the crystal may be unstable against one.", "The hull is built from a list of measured and predicted phases of these elements, in the same method. Most of those were relaxed by a learned potential and then loosely by DFT, which in a few left the potential's cell as it was.", "The energies of the metals with a U, and of O₂, F₂ and Cl₂, each have a shift that is fitted to measured formation enthalpies.", "A label such as Mg1 counts that element's sites, in the structure's order.", "The formation energy is relative to hcp Mg, Ni's fitted energy and O₂'s fitted energy.", "Our list of phases has no other structure of this formula, so none was compared.", "Its gap is called direct or indirect in the zone of the magnetic cell, which is twice as large as the crystal's primitive cell and folds its bands.", "In our tests on oxides of divalent Mn or Ni, the gap in r²SCAN with a U was mostly too narrow, by up to 1.8 eV.", "r²SCAN+U can choose the wrong magnetic order, or give one to a crystal that really has none."], "structure": {"cell": {"a": 5.943, "c": 14.478}, "sites": [["Mg", "3a", 0, 0, 0], ["Mg", "3b", 0, 0, 0.5], ["Mg", "9d", 0.5, 0, 0.5], ["Ni", "9e", 0.5, 0, 0], ["O", "6c", 0, 0, 0.2492], ["O", "18h", 0.1658, 0.8342, 0.0842]], "relaxed_in": "r²SCAN+U (U = 2.4 eV on Ni)", "before_relaxation": {"source": "a calculated one from the Alexandria database", "space_group": "R-3m", "cell": {"a": 6, "c": 14.628}, "sites": [["Mg", "3a", 0, 0, 0], ["Mg", "3b", 0, 0, 0.5], ["Mg", "9d", 0.5, 0, 0.5], ["Ni", "9e", 0.5, 0, 0], ["O", "6c", 0, 0, 0.2494], ["O", "18h", 0.1659, 0.8341, 0.0841]]}}, "values": {"formation_energy_eV_per_atom": -2.372, "energy_above_hull_meV_per_atom": 8, "band_gap_eV": 4.0, "gap_is_direct": false, "least_direct_gap_eV": 4.12, "density_g_per_cm3": 4.79, "volume_Å3_per_atom": 9.23, "magnetic_order": "antiferromagnetic", "kind_of_order_is_decided_in_this_method": true, "net_moment_μB_per_formula_unit": 0.0, "dimensions_of_bonding": 3, "is_polar": false, "nearest_neighbours_Å": {"Mg–O": 2.09, "Ni–O": 2.1}, "neighbours": {"Mg1": "6 O at 2.10 Å [MgO₆ octahedron]", "Mg2": "6 O at 2.10 Å [MgO₆ octahedron]", "Mg3": "6 O at 2.09 Å [MgO₆ octahedron]", "Ni": "6 O (2 at 2.10 and 4 at 2.11 Å) [NiO₆ octahedron]", "O1": "3 Mg at 2.09 Å and 3 Ni at 2.10 Å", "O2": "4 Mg (2 at 2.09 and 2 at 2.10 Å) and 2 Ni at 2.11 Å"}, "shortest_distances_of_other_pairs_Å": {"Mg–Mg": 2.96, "Mg–Ni": 2.96, "Ni–Ni": 2.97}, "lowest_mixture_of_other_formulas": [{"formula": "Mg3NiO4", "space_group": "Pm-3m", "share_of_atoms": 0.75, "formation_energy_eV_per_atom": -2.607, "structure_is_from": "the Materials Project"}, {"formula": "MgNi3O4", "space_group": "Pm-3m", "share_of_atoms": 0.25, "formation_energy_eV_per_atom": -1.7, "structure_is_from": "our own calculations"}], "energy_above_that_mixture_meV_per_atom": 8}, "notes_on_the_results": {"notes": ["Through their 6 O, Mg1 and Mg2 each share edges with 6 Mg and 6 Ni, and corners with 6 Mg (Mg–O–Mg 179°). Through its 6 O, Mg3 shares edges with 8 Mg and 4 Ni, and corners with 6 Ni. Through its 6 O, Ni shares edges with 8 Mg and 4 Ni, and corners with 6 Mg.", "The relaxed crystal is itself among the listed phases, one from Alexandria.", "Occupations of the d shells' natural orbitals, out of 1 for each spin, with U = 2.4 eV on Ni: Ni, majority 1.00 × 5 and minority 1.00 × 3, 0.15 × 2."]}, "run_times": {"relaxation_and_ground_state": ["The learned potential PET-OMat, first guess at the structure, which DFT may not use (16 atoms): 8 s on 4 vCPUs (AMD EPYC).", "r²SCAN+U single point, 7 runs: from 5 s (16 atoms, 50 k-points, light settings) to 12 s (32 atoms, 25 k-points, spin-polarised, light settings) on 4 vCPUs (AMD EPYC), summing to 57 s.", "r²SCAN+U single point, 6 runs (spin-polarised): from 8 s (32 atoms, 32 k-points, light settings) to 16 s (32 atoms, 200 k-points) on 16 vCPUs (AMD EPYC), summing to 60 s.", "r²SCAN+U relaxation (16 atoms, 4×4×4 k-mesh, spin-polarised, 5 steps): 6 s on 16 vCPUs (AMD EPYC).", "r²SCAN+U single point with band energies, 3 runs (32 atoms, 200 k-points, spin-polarised): from 14 s (bands at 11 k-points) to 24 s (bands at 40 k-points) on 16 vCPUs (AMD EPYC), summing to 57 s.", "Together these used 37 vCPU-minutes."]}}